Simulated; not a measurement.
{"formula": "Mn3Ni4Sn", "space_group": "R-3m", "property": "relaxed structure and formation energy", "method": {"name": "r²SCAN", "program": "dft", "known_error": "On magnetic metals in our tests, it missed measured formation enthalpies by 0.08 eV per atom and volumes by 2% on average. Its competing phases and elements may have used any of our builds. Put on one zero, their energies agreed within 0.13 meV per atom in nine of ten, but about one magnetic run in fifty ended in another state."}, "notes": ["A learned potential took the relaxation's first steps, and DFT finished it. No distortion of lower symmetry was looked for, except any that an order of spins or orbitals brings, so the crystal may be unstable against one.", "The values with spin–orbit coupling rest on a further run, with no atom moved and the spins started along c. All the others leave it out.", "The hull is built from a list of measured and predicted phases of these elements, in the same method. Most of those were relaxed by a learned potential and then loosely by DFT, which in a few left the potential's cell as it was.", "In our tests the cohesive energies of 22 transition metals missed by 0.4 eV per atom on average, and a compound carries its elements' errors in proportion.", "The states at the Fermi level are averaged over about 0.1 eV.", "A label such as Mn1 counts that element's sites, in the structure's order.", "Our list of phases has no other structure of this formula, so none was compared.", "The relaxed crystal is itself among the listed phases, one from the Materials Project.", "r²SCAN puts grey tin, the reference for Sn, about 0.1 eV per atom too far below white tin, the metal (against the real difference in Mehl et al., arXiv:2010.07168). So a metal's formation energy can be about 0.1 eV too high for each Sn atom, as our fit to measured intermetallics also finds, with a wide scatter. That changes its energy above the hull only where elemental Sn is a competing phase.", "r²SCAN can give a metal moments that are too large, or that the real one lacks, and can choose the wrong order.", "r²SCAN's large moments on Mn made several metals' volumes over 5% too large in our tests."], "caution": "Some of these results are doubtful; see the notes after them.", "structure": {"cell": {"a": 4.162, "c": 20.936}, "sites": [["Mn", "3a", 0, 0, 0], ["Mn", "6c", 0, 0, 0.2516], ["Ni", "6c", 0, 0, 0.1173], ["Ni", "6c", 0, 0, 0.3721], ["Sn", "3b", 0, 0, 0.5]], "relaxed_in": "r²SCAN", "before_relaxation": {"source": "a calculated one from the Materials Project", "space_group": "R-3m", "cell": {"a": 4.177, "c": 20.828}, "sites": [["Mn", "3a", 0, 0, 0], ["Mn", "6c", 0, 0, 0.2522], ["Ni", "6c", 0, 0, 0.119], ["Ni", "6c", 0, 0, 0.371], ["Sn", "3b", 0, 0, 0.5]]}}, "values": {"formation_energy_eV_per_atom": -0.244, "energy_above_hull_meV_per_atom": 28, "cohesive_energy_eV_per_atom": 4.19, "band_gap_eV": 0.0, "states_at_fermi_level_per_eV_per_atom": 0.43, "unenhanced_sommerfeld_coefficient_mJ_per_K2_per_mol_of_atoms": 1.0, "density_g_per_cm3": 8.22, "volume_Å3_per_atom": 13.08, "magnetic_order": "antiferromagnetic", "kind_of_order_is_decided_in_this_method": false, "net_moment_μB_per_formula_unit": 0.0, "formation_energy_with_spin_orbit_eV_per_atom": -0.243, "band_gap_with_spin_orbit_eV": 0.0, "states_at_fermi_level_with_spin_orbit_per_eV_per_atom": 0.43, "dimensions_of_bonding": 3, "is_polar": false, "nearest_neighbours_Å": {"Mn–Ni": 2.46, "Ni–Sn": 2.62}, "neighbours": {"Mn1": "8 Ni (2 at 2.46 and 6 at 2.54 Å) and 6 Mn at 2.95 Å", "Mn2": "8 Ni (4 at 2.52, 3 at 2.57 and 1 at 2.81 Å), 3 Mn at 2.95 Å and 3 Sn at 2.99 Å", "Ni1": "5 Mn (1 at 2.46, 3 at 2.52 and 1 at 2.81 Å), 3 Sn at 2.62 Å and 3 Ni at 2.91 Å", "Ni2": "7 Mn (1 at 2.52, 3 at 2.54 and 3 at 2.57 Å), 1 Sn at 2.68 Å and 6 Ni (3 at 2.90 and 3 at 2.91 Å)", "Sn": "8 Ni (6 at 2.62 and 2 at 2.68 Å) and 6 Mn at 2.99 Å"}, "lowest_mixture_of_other_formulas": [{"formula": "MnNi", "space_group": "Pm-3m", "share_of_atoms": 0.679, "formation_energy_eV_per_atom": -0.292, "structure_is_from": "the Materials Project"}, {"formula": "Ni6Sn5", "space_group": "C2/c", "share_of_atoms": 0.196, "formation_energy_eV_per_atom": -0.226, "structure_is_from": "our own calculations"}, {"formula": "Mn2Ni3Sn2", "space_group": "P-4m2", "share_of_atoms": 0.125, "formation_energy_eV_per_atom": -0.235, "structure_is_from": "our own calculations"}], "energy_above_that_mixture_meV_per_atom": 28}, "notes_on_the_results": {"notes": ["The formation energy is relative to antiferromagnetic δ-Mn (lower in r²SCAN than its usual form), ferromagnetic fcc Ni and grey Sn.", "The magnetic order is undecided, since the lowest states are too close to rank with confidence."]}, "run_times": {"relaxation_and_ground_state": ["The learned potential PET-OMat, first guess at the structure, which DFT may not use (8 atoms): 9 s on 4 vCPUs (Intel Xeon).", "r²SCAN single point, 7 runs (8 atoms, spin-polarised): from 7 s (108 k-points) to 30 s (864 k-points) on 4 vCPUs (AMD EPYC), summing to 2.1 min.", "r²SCAN single point, 9 runs (spin-polarised): from 5 s (16 atoms, 256 k-points, light settings) to 26 s (32 atoms, 128 k-points, light settings) on 16 vCPUs, summing to 1.9 min.", "r²SCAN relaxation, 4 runs (spin-polarised): from 11 s (8 atoms, 392 k-points, 5 steps) to 38 s (16 atoms, 200 k-points, 2 steps) on 16 vCPUs, summing to 78 s.", "r²SCAN single point with band energies (16 atoms, 432 k-points, bands at 111 k-points, spin-polarised): 76 s on 16 vCPUs (Intel Xeon).", "r²SCAN single point with density of states (16 atoms, 98 k-points, 784-point k-mesh for the density of states, spin-polarised): 10 s on 16 vCPUs (AMD EPYC).", "r²SCAN+SOC single point with density of states (16 atoms, 98 k-points, 784-point k-mesh for the density of states): 40 s on 16 vCPUs (AMD EPYC).", "Together these used 95 vCPU-minutes."]}}